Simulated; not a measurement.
{"formula": "Sc8CTe3Se3", "space_group": "R-3m", "property": "optical response and colour of a metal", "method": {"name": "r²SCAN", "program": "dft", "known_error": "In our tests on 21 metals, its reflectance near 633 nm missed the measured one by 4 percentage points in the median, but by 19 to 28 in copper, TiN and AuAl₂, and in an earlier test by 38 in VN."}, "notes": ["The spectrum is that of independent particles, without local fields or spin–orbit coupling. The free electrons' damping isn't calculated, but taken as 0.1 eV. The transitions between bands are smeared by 0.1 eV, and their lifetimes, which would smooth peaks and dips, are left out.", "A reflectance is a flat surface's at normal incidence, and the colour is that of its mirror reflection in daylight. They and ε are means over polarisations. The film is free-standing and has that mean ε, and the sunlight is AM1.5G. The sphere is far smaller than the wavelength, and a value for a range is a mean over photon energy. The dip is the lowest clear local minimum from 390 to 750 nm, and its place is only rough.", "The lowest plasmon is taken as the first energy at which ε₁ rises through zero with an ε₂ under 2, or under 5 if that zero is sharp. The strongest peak of energy loss can lie far higher. Over 8 eV ε₁ often grazes zero, so the plasmon can be many eV wide, and another zero could have counted. Its energy hasn't been tested against measurement."], "structure": {"cell": {"a": 7.783, "c": 20.006}, "sites": [["Sc", "6c", 0, 0, 0.264], ["Sc", "18h", 0.1404, 0.8596, 0.0628], ["C", "3a", 0, 0, 0], ["Te", "9d", 0.5, 0, 0.5], ["Se", "9e", 0.5, 0, 0]], "relaxed_in": "r²SCAN", "starting_structure": "a calculated one from the Alexandria database"}, "values": {"unscreened_plasma_energy_of_free_electrons_eV": 2.27, "least_unscreened_plasma_energy_over_polarisations_eV": 1.71, "polarisation_of_plasmon_and_onset": "across c", "lowest_plasmon_eV": 16.66, "interband_onset_eV": null, "reflectance_percent": {"450 nm": 23, "550 nm": 26, "633 nm": 38, "650 nm": 41}, "permittivity_at_633_nm": {"ε1": -0.4, "ε2": 7.5}, "dip_in_reflectance": {"wavelength_nm": 460, "reflectance_percent": 23}, "interband_ε2": {"0.5 eV": 21, "0.75 eV": 28, "1 eV": 25, "1.25 eV": 16, "1.5 eV": 13, "2 eV": 7.1, "3 eV": 6.1, "5 eV": 7.7}, "plasmonic_quality_−ε1/ε2_at_633_nm": 0.05, "colour_CIELAB": {"L*": 60, "a*": 10, "b*": 8, "C*": 13}, "sunlight_absorbed_by_an_opaque_piece_percent": 57, "daylight_through_a_10_nm_film_percent": 58, "width_of_hyperbolic_range_eV": 0.0, "absorption_of_a_small_sphere_in_water_um2_per_um3": {"400 to 700 nm": 21, "700 to 1350 nm": 9.6}, "mean_interband_ε2_from_800_to_2500_nm": 22}, "ground_state": {"method": "r²SCAN", "program": "dft", "energy_above_hull_meV_per_atom": 80, "magnetic_order": "none"}, "notes_on_the_results": {"notes": ["The free electrons' plasma energy is 2.27 eV (2.5 across c and 1.7 along c). The plasmon is given for light polarised across c, where the crystal conducts best. That polarisation's ε₁ first rises through zero at 0.43 eV, but with an ε₂ of 24 that is too damped to count as a plasmon. The lowest zero that is sharp, or has little loss, is the plasmon at 16.66 eV.", "Up to 8 eV, the mean ε₂ of the transitions between bands has local peaks of 32 at 0.7 eV and 8.0 at 5.2 eV. For light polarised across c, the ε₂ of the transitions between bands is already over 1 at 0.3 eV, the lowest energy that is looked at, so no onset is given. A clear window, in which it stays under 1 just above the plasmon, is looked for only where the plasmon lies under 5 eV.", "At 633 nm, by axis, ε is −0.57 + 5.0i across c and −0.06 + 13i along c. Depending on the polarisation, it reflects 34% across c and 46% along c, a contrast of 12 points.", "Between 0.5 and 5 eV, a small sphere of it in water absorbs with its most prominent peak at 1.90 eV, where its cross-section for each volume is 26 μm² per μm³ and ε is −1.3 + 5.3i for the polarisation that absorbs most. By 5 eV that cross-section has risen further, to 42. The sphere's plasmon needs ε₁ near −3.5 and a small ε₂.", "From 0.71 eV to 1.95 eV, ε₁ is negative for one polarisation and positive for another, and that is the widest of several such stretches. But to count as hyperbolic it has to be larger in size than ε₂ in both, and no such range is 0.05 eV wide. Within that stretch it comes nearest at 1.28 eV, where ε is −9.2 + 15i across c and 11 + 16i along c."]}, "run_times": {"this_property": ["r²SCAN single point with independent-particle optics (15 atoms, 6×6×6 k-mesh, 233 bands, k·p interpolation between the k-points): 4.2 min on 4 vCPUs (Intel Xeon)."]}}